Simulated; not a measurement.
{"formula": "NaBa3Gd3Si6O20", "space_group": "Ama2", "property": "altermagnetism and spin splitting", "method": {"name": "r²SCAN", "program": "dft", "known_error": "Its classing of a given order agreed with a second analysis for all 137 antiferromagnets in our tests, and r²SCAN overstated the largest splitting by 40% in the one metal that we set against photoemission (Yang et al., arXiv:2405.12575)."}, "notes": ["These values belong to the calculated collinear order, which may well not be the real one, and another order would have others.", "The remaining notes are on the crystal's structure and ground state.", "The gap in r²SCAN is typically 20 to 30% too narrow, by our tests.", "r²SCAN can choose the wrong magnetic order, or give one to a crystal that really has none."], "caution": "The crystal's structure or ground state is in some doubt; see the notes after the results.", "structure": {"cell": {"a": 14.76, "b": 23.902, "c": 5.546}, "sites": [["Na", "4b", 0.25, 0.1116, 0], ["Ba", "4b", 0.25, 0.4185, 0.0719], ["Ba", "8c", 0.1135, 0.2565, 0.0719], ["Gd", "4a", 0, 0, 0.6474], ["Gd", "8c", 0.0311, 0.3899, 0.6462], ["Si", "4b", 0.25, 0.189, 0.5502], ["Si", "4b", 0.25, 0.3198, 0.6028], ["Si", "8c", 0.057, 0.1506, 0.6069], ["Si", "8c", 0.1397, 0.4999, 0.5828], ["O", "4b", 0.25, 0.0137, 0.0848], ["O", "4b", 0.25, 0.1894, 0.2647], ["O", "4b", 0.25, 0.2513, 0.6787], ["O", "4b", 0.25, 0.3229, 0.3136], ["O", "8c", 0.001, 0.1718, 0.8401], ["O", "8c", 0.0319, 0.1889, 0.3744], ["O", "8c", 0.0336, 0.0882, 0.517], ["O", "8c", 0.0858, 0.0549, -0.0032], ["O", "8c", 0.1085, 0.4738, 0.8393], ["O", "8c", 0.1163, 0.4516, 0.3823], ["O", "8c", 0.162, 0.3452, 0.7413], ["O", "8c", 0.165, 0.157, 0.6803]], "relaxed_in": "r²SCAN", "starting_structure": "a calculated one from the Materials Project"}, "values": {"is_altermagnet": true, "largest_spin_moment_within_a_sphere_μB": 6.86, "wave_type": "d", "mean_splitting_in_the_top_1_eV_of_filled_states_eV": 0.004, "mean_splitting_in_the_bottom_1_eV_of_empty_states_eV": 0.0, "largest_splitting_in_those_filled_states_eV": 0.038, "is_clearly_below_other_sorts_of_order": false, "best_other_order_less_best_altermagnet_meV_per_magnetic_atom": null}, "ground_state": {"method": "r²SCAN", "program": "dft", "energy_above_hull_meV_per_atom": 0, "magnetic_order": "antiferromagnetic", "kind_of_order_is_decided_in_this_method": false}, "notes_on_the_results": {"notes": ["In the calculated order, spins are opposed in all of the Gd1–Gd2 pairs at 3.85 Å and in none of the Gd2–Gd2 pairs at 5.34 Å. An element's sites are numbered as they come in the structure. The real crystal's pattern can be another.", "It is an altermagnet, of d-wave type. No translation or inversion takes one spin's atoms to the other's, but a mirror does. So the two spins' bands are split, with a sign that changes across two surfaces through Γ. Of the orders that were searched, the best that isn't an altermagnet came out no higher than it. That compares the best order of each sort on the structure and k-points of the search's rougher runs, and so leaves out what each gains by relaxing. The two oppose about the same shares of the near pairs of spins, so a list of orders by those shares may show them as one. An order that alternates from cell to cell is no altermagnet. For each of the 5 distinct ways to double the cell, the one that is most like this order was also run, with no atom moved from this order's own relaxed structure. The lowest of those, which alternates across the (100) planes, lies within 0.5 meV per Gd of it, which is too close to rank.", "The splittings leave out spin–orbit coupling, and are between each band and the same band of the other spin at its k-point. A mean splitting is over a mesh of 251 k-points that is skewed to keep off the planes where symmetry allows no splitting. The largest splitting found in the top 1 eV of the filled states is 0.038 eV, between −0.70 and −0.66 eV from the valence top, at a point near k = (0.33, 0.33, 0.33). Bands are paired in order of energy, which understates a splitting where they cross. Here k is in the reciprocal axes of the conventional cell.", "The remaining notes are on the crystal's structure and ground state.", "The magnetic order is undecided, since the lowest states are too close to rank with confidence."]}, "run_times": {"this_property": ["r²SCAN single point with band energies (66 atoms, 40 k-points, bands at 125 k-points, spin-polarised): 4.9 min on 16 vCPUs (AMD EPYC).", "r²SCAN single point, 6 runs (spin-polarised): from 76 s to 3.7 min (both of those: 132 atoms, 12 k-points) on 16 vCPUs, summing to 15 min.", "Together these used 5.2 vCPU-hours."]}}